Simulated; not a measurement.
{"formula": "CsEuFeO3", "space_group": "Cmcm", "property": "magnetic ordering temperature, exchange couplings and magnons", "method": {"name": "r²SCAN+U (U = 5.4 eV on Eu and 2.5 eV on Fe) linear response, with a classical Monte Carlo", "program": "The DFT code and UppASD 6.0.2", "known_error": "For each of ten metals of 3d elements in our tests, it gave too high an ordering temperature, by a factor of up to two, and for SrFeO₃ by four."}, "notes": ["These values belong to the calculated collinear order, which may well not be the real one, and another order would have others.", "The spins are turned slightly, with all the electrons free to relax, and the energy is mapped on E = −Σ J e·e over pairs of unit vectors, so a positive J favours parallel spins.", "The response is on a k-mesh of 108 points, with 132 empty bands and a smearing of 0.05 eV.", "The Curie–Weiss temperature is much rougher than an ordering temperature, and can have the wrong sign where couplings compete.", "A coupling's neighbours are the number of such pairs that an atom of its first site has, on average.", "An element's sites are numbered as they come in the structure.", "The remaining notes are on the crystal's structure and ground state.", "r²SCAN can make the volume of a compound of divalent Eu 5% too small.", "r²SCAN+U can choose the wrong magnetic order, or give one to a crystal that really has none."], "caution": "Some of these results are doubtful; see the notes after them.", "values": {"curie_temperature_K": 95, "mean_field_temperature_K": 363, "curie_weiss_temperature_K": -514, "model_keeps_the_order": true, "magnon_bandwidth_meV": null, "mean_spins_with_what_they_induce_μB": {"Eu": 6.81, "Fe": 4.81}, "chief_couplings": [{"pair": "Eu–Fe", "distance_Å": 3.07, "neighbours": 4, "spins": "opposed", "J_meV": -30.0}, {"pair": "Eu–Eu", "distance_Å": 3.61, "neighbours": 2, "spins": "parallel", "J_meV": 0.6}, {"pair": "Fe–Fe", "distance_Å": 3.61, "neighbours": 2, "spins": "parallel", "J_meV": -26.3}, {"pair": "Fe–Fe", "distance_Å": 6.15, "neighbours": 4, "spins": "parallel", "J_meV": -1.9}, {"pair": "Fe–Fe", "distance_Å": 8.59, "neighbours": 4, "spins": "parallel", "J_meV": 0.07}]}, "structure": {"cell": {"a": 3.611, "b": 13.339, "c": 9.825}, "sites": [["Cs", "4c", 0, 0.2591, 0.25], ["Eu", "4a", 0, 0, 0], ["Fe", "4c", 0, 0.5299, 0.25], ["O", "4c", 0, 0.9614, 0.25], ["O", "8f", 0, 0.3987, 0.5854]], "relaxed_in": "r²SCAN+U (U = 2.5 eV on Fe)", "starting_structure": "a calculated one from the Open Quantum Materials Database"}, "ground_state": {"method": "r²SCAN+U", "program": "dft", "energy_above_hull_meV_per_atom": 116, "magnetic_order": "ferrimagnetic", "kind_of_order_is_decided_in_this_method": false}, "notes_on_the_results": {"notes": ["In this calculation it is an insulator, with a gap of 0.23 eV. That is judged on a k-mesh, between whose points so narrow a gap may close. The moments on O1 (0.24 μB) and O2 (0.27 μB) count as induced, and not as spins.", "All of one atom's couplings add up to: Eu +122, Fe +57.4 meV. In such a sum each counts as positive where it favours this order. The model fades them out between 7 and 14 Å, and each sum is of the faded ones, though the chief couplings are given whole. In the model, parallel spins lie 120 meV per spin above this order, with the structure held.", "This order isn't quite stable in the model, but cooling it in UppASD finds nothing that is lower by a thousandth of its energy.", "In one direction its order has next to no stiffness, since its layers or chains are hardly coupled or since couplings cancel, and a lone layer or chain of such spins never quite orders. So the Monte Carlo's figure is only an estimate: the temperature at which the order spreads across the finite sample that was simulated, or across one of its layers. Whether and where the real crystal orders would depend on its anisotropy and on quantum fluctuations, which are left out. In a ferrimagnet the Curie–Weiss temperature describes only the susceptibility far above the transition, and says little about the transition itself.", "Since this order isn't stable in the model, it has no magnons.", "The remaining notes are on the crystal's structure and ground state.", "Started from a learned potential's guess instead, DFT relaxes the crystal into another form, with space group Cmcm and 19.27 Å³ per atom, which is 16 meV per atom lower.", "Another structure of this formula, one from OQMD in space group Cmcm too, with much the same sites but 2% smaller in volume, lies 16 meV per atom below the crystal.", "The magnetic order is undecided, since the lowest states are too close to rank with confidence.", "r²SCAN puts europium's filled 4f states too high, which often closes a gap, and then makes its magnetic order unreliable. In that functional the crystal's electrons nearly fill whole bands, so the real one may well be a semiconductor."]}, "run_times": {"this_property": ["r²SCAN+U single point (12 atoms, 80 k-points, spin-polarised, light settings): 1.8 min on 4 vCPUs (Intel Xeon).", "r²SCAN+U single point with exchange couplings (12 atoms, 108 k-points, spin-polarised): 4.2 min on 16 vCPUs (AMD EPYC).", "UppASD, classical Heisenberg Monte Carlo temperature scan with the model's ground state (4 spins and 362 couplings per cell, supercells of some thousands of spins): 22 s on 16 vCPUs (Intel Xeon).", "Together these used 81 vCPU-minutes."]}}